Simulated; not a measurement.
{"formula": "SnGe2Se3", "space_group": "P3m1", "property": "band gap", "method": {"name": "HSE06, without phonons or spin–orbit coupling, but for the values that name the coupling", "program": "dft"}, "notes": ["The change that spin–orbit coupling makes to the gap is from HSE06 made self-consistent with it.", "In our tests on 16 gaps under 4 eV, HSE06 with the coupling was 0.2 eV narrower than measured on average, and it can be 1 eV narrower in an ionic crystal.", "Coordinates of k are in the reciprocal axes of the conventional cell."], "values": {"band_gap_eV": 0.48, "gap_type": "direct", "valence_top_at": "L", "conduction_bottom_at": "L", "least_direct_gap_eV": 0.48, "band_gap_with_spin_orbit_eV": 0.4, "gap_type_with_spin_orbit": "indirect", "least_direct_gap_with_spin_orbit_eV": 0.46}, "structure": {"cell": {"a": 4.005, "c": 10.487}, "sites": [["Sn", "1a", 0, 0, 0], ["Ge", "1b", "1/3", "2/3", 0.3425], ["Ge", "1c", "2/3", "1/3", 0.659], ["Se", "1a", 0, 0, 0.5326], ["Se", "1b", "1/3", "2/3", 0.8497], ["Se", "1c", "2/3", "1/3", 0.2155]], "relaxed_in": "r²SCAN+rVV10", "starting_structure": "a calculated one from the Open Quantum Materials Database"}, "ground_state": {"method": "r²SCAN+rVV10", "program": "dft", "energy_above_hull_meV_per_atom": 63, "band_gap_eV": 0.36, "band_gap_with_spin_orbit_eV": 0.27, "magnetic_order": "none"}, "notes_on_the_results": {"notes": ["The valence bands are as high at a point near k = (0, 0.09, 0.13), to within 0.01 eV."], "on_the_method": {"known_error": "In our tests on 27 semiconductors to which it gave under 1 eV, HSE06 missed the measured gap by 0.2 eV on average."}}, "run_times": {"this_property": ["HSE06 single point with band energies, 3 runs (6 atoms): from 13 s (36 k-points, bands at 3 k-points) to 51 s (144 k-points, bands at 7 k-points) on 16 vCPUs (AMD EPYC), summing to 99 s.", "HSE06+SOC single point with band energies (6 atoms, 36 k-points, bands at 3 k-points): 1.9 min on 16 vCPUs (AMD EPYC).", "Together these used 57 vCPU-minutes."]}}